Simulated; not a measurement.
{"formula": "RhTe6Br3", "space_group": "R-3c", "property": "electric field gradients and quadrupole couplings", "method": {"name": "r²SCAN+rVV10", "program": "dft", "known_error": "In our tests on 74 crystals, 83 quadrupole couplings of various elements lay typically 10% from the measured ones, and within 25% four times in five, though small ones can be far off."}, "notes": ["The gradients are for atoms at rest. Vzz is the tensor's principal value of largest size. A coupling is the size of eQVzz/h, for the isotope's tabulated quadrupole moment Q (Stone, IAEA, INDC(NDS)-0833, 2021).", "Spin–orbit coupling is left out, which can move the gradients at and beside Te. In our tests it moved some heavy elements' by next to nothing, and Bi's in Bi₂Se₃ by over half.", "The remaining notes are on the crystal's structure and ground state.", "In our tests on compounds of Rh, Ir, Pd, Pt or Au with oxygen or a halogen, the gap in r²SCAN+rVV10 was typically 30 to 50% narrower than HSE06's, which may itself be too wide.", "With spin–orbit coupling a gap in r²SCAN+rVV10 is usually too narrow, so it needn't be nearer the real one than the gap without."], "caution": "The crystal's structure or ground state is in some doubt; see the notes after the results.", "structure": {"cell": {"a": 14.77, "c": 9.807}, "sites": [["Rh", "6a", 0, 0, 0.25], ["Te", "36f", 0.0742, 0.1718, 0.0942], ["Br", "18e", 0.7304, 0, 0.25]], "relaxed_in": "r²SCAN+rVV10", "starting_structure": "a calculated one from the Materials Project"}, "values": {"sites": {"Rh": {"Vzz_1e21_V_per_m2": -1.22, "asymmetry": 0.0}, "Te": {"Vzz_1e21_V_per_m2": 53.2, "asymmetry": 0.62}, "Br": {"Vzz_1e21_V_per_m2": -21.4, "asymmetry": 0.23, "Vzz_axis": "at 88° to its shortest bond (to Te)", "isotope": "79Br", "quadrupole_coupling_size_MHz": 159, "highest_NQR_line_MHz": 80.4}}}, "ground_state": {"method": "r²SCAN+rVV10", "program": "dft", "energy_above_hull_meV_per_atom": 0, "magnetic_order": "none"}, "notes_on_the_results": {"notes": ["By Löwdin's projections, Br's p orbital along the axis of Vzz holds 1.96 electrons, and the two across it 1.72 each on average. These counts move charge from anions to cations, so they compare only between sites with like neighbours, and to about 0.03 electron. In our tests such counts followed large changes of a gradient, but not always those of about 10%.", "The remaining notes are on the crystal's structure and ground state.", "The ground state's band edges weren't searched for again with spin–orbit coupling, so its gap with that may be too wide."]}, "run_times": {"this_property": ["r²SCAN+rVV10 single point with electric field gradients (20 atoms, 4×4×4 k-mesh): 14 s on 16 vCPUs (AMD EPYC).", "r²SCAN+rVV10 single point (20 atoms, 4×4×4 k-mesh): 18 s on 16 vCPUs (AMD EPYC).", "Together these used 8.5 vCPU-minutes."]}}